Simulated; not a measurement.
{"formula": "MgBe2Se3", "space_group": "Cc", "property": "refractive index and optical absorption", "method": {"name": "r²SCAN by independent particles, moved to HSE06's gap, without excitons, local fields, phonons or spin–orbit coupling", "program": "dft", "known_error": "In our tests on 54 crystals with direct gaps over 1.2 eV, it missed the refractive index measured below the gap by 3% on average, while Abbe numbers were about a quarter too high, and absorption near the edge was often only half the measured."}, "notes": ["The onsets share the error of HSE06's gap. In our tests on 150 semiconductors to which it gave 1 to 4 eV, HSE06 missed the measured gap by 0.3 eV on average, and was up to about 1 eV too narrow in ionic ones.", "Coordinates of k are in the reciprocal axes of the conventional cell.", "The remaining notes are on the crystal's structure and ground state.", "The gap in r²SCAN is typically 20 to 30% too narrow, by our tests."], "values": {"refractive_index_at_long_wavelengths": 2.27, "electronic_permittivity": 5.15, "refractive_index_at_589_nm": 2.35, "refractive_index_at_589_nm_by_polarisation": {"at 15° from c": 2.35, "along b": 2.35, "at 33° from a": 2.36}, "birefringence_at_long_wavelengths": 0.009, "birefringence_at_589_nm": 0.011, "abbe_number": 22, "onset_of_direct_absorption_at_1_per_μm_eV": 4.47, "onset_above_band_gap_eV": 0.92, "onset_of_direct_absorption_at_10_per_μm_eV": 5.02, "direct_absorption_at_589_nm_per_μm": 0, "efficiency_of_an_ideal_solar_cell_0.5_μm_thick_by_direct_absorption_percent": 0.0}, "structure": {"cell": {"a": 6.624, "b": 11.589, "c": 6.565, "beta": 108.44}, "sites": [["Mg", "4a", 0, 0.0877, 0], ["Be", "4a", 0.0024, 0.4167, 0.9946], ["Be", "4a", 0.4961, 0.2431, 0.9937], ["Se", "4a", 0.3549, 0.3986, 0.0964], ["Se", "4a", 0.3594, 0.2315, 0.6274], ["Se", "4a", 0.4054, 0.0803, 0.1305]], "relaxed_in": "r²SCAN", "starting_structure": "a calculated one from the Alexandria database"}, "ground_state": {"method": "r²SCAN", "program": "dft", "energy_above_hull_meV_per_atom": 51, "magnetic_order": "none"}, "notes_on_the_results": {"notes": ["Every transition is moved up by 0.41 eV, which makes the least direct gap 3.85 eV, as in HSE06. The band gap in HSE06 is 3.55 eV, and without phonons nothing is absorbed between the two.", "The transition across r²SCAN's least direct gap, at the zone-boundary point k = (0, 1, 0), is forbidden or nearly so: its Kane energy 2|p|²/m is under 0.01 eV. The first transition at that point whose mean Kane energy is 1 eV or more lies 1.51 eV higher.", "Direct absorption that is under 1 per μm, but can still matter in a thick piece, begins at the least direct gap of 3.85 eV.", "Some polarisation reaches 1 per μm at 4.43 eV, and at 4.52 eV all of them do, a spread of 0.09 eV. The first polarisation lies at 32° from c and the last along b, 90° apart.", "Up to 11 eV, the mean ε₂, smoothed, has a peak of 16 at 6.7 eV.", "Spin–orbit coupling, which is left out, narrows the band gap by 0.12 eV, but hardly changes the least direct one."]}, "run_times": {"this_property": ["HSE06 single point with band energies (12 atoms, 3×3×3 k-mesh, bands at 2 k-points): 14 s on 16 vCPUs (AMD EPYC 9R45).", "r²SCAN single point with independent-particle optics, 2 runs (12 atoms, 80 k-points): 15 s (1 k-point for the optics, 23 empty bands) and 5.8 min (47 empty bands) on 4 vCPUs (AMD EPYC 9R45).", "Together these used 28 vCPU-minutes."]}}